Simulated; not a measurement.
{"formula": "PtAsBr", "space_group": "P4_2/mmc", "property": "band gap", "method": {"name": "HSE06, without phonons or spin–orbit coupling, but for the values that name the coupling", "program": "dft", "known_error": "In our tests HSE06 closed several narrow gaps, of up to 0.3 eV, and an optical one of 0.75 eV. A zero can also be false where the real crystal has a lower symmetry."}, "notes": ["The calculation keeps the crystal's symmetry, so it could miss a gap that needs orbitals or charges to order, or atoms to pair."], "values": {"band_gap_eV": 0.0, "band_gap_with_spin_orbit_eV": 0.0}, "structure": {"cell": {"a": 7.685, "c": 4.957}, "sites": [["Pt", "4j", 0.2513, 0, 0], ["As", "4l", 0.1957, 0, 0.5], ["Br", "4k", 0.2321, 0.5, 0.5]], "relaxed_in": "r²SCAN+rVV10", "starting_structure": "a calculated one, made by putting other elements into a structure from the Materials Project or the Crystallography Open Database and relaxing it with the learned potential PET-OMat"}, "ground_state": {"method": "r²SCAN+rVV10", "program": "dft", "energy_above_hull_meV_per_atom": 34, "band_gap_eV": 0.0, "band_gap_with_spin_orbit_eV": 0.0, "magnetic_order": "none"}, "notes_on_the_results": {"notes": ["The valence and conduction bands overlap, by at least 0.23 eV.", "When HSE06 is made self-consistent with spin–orbit coupling, any gap is still under 0.05 eV."]}, "run_times": {"this_property": ["HSE06 single point with band energies (12 atoms, 54 k-points, bands at 10 k-points): 52 s on 16 vCPUs (Intel Xeon).", "HSE06 single point (12 atoms, 54 k-points): 16 s on 16 vCPUs (Intel Xeon).", "HSE06+SOC single point with band energies (12 atoms, 54 k-points, bands at 2 k-points): 3.1 min on 32 vCPUs (Intel Xeon).", "Together these used 1.9 vCPU-hours."]}}